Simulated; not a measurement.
{"formula": "FrAmF6", "space_group": "R-3", "property": "orbital make-up of the electronic states", "method": {"name": "r²SCAN, with Löwdin's projections of the states", "program": "our DFT code", "known_error": "In our tests on 61 crystals, our DFT code and VASP agreed within 0.05 eV on a centre and 1 point on a share nine times in ten, but another choice of orbitals often changes a share by 10 to 60% of itself, and typically moves a centre by 0.1 eV, or by 0.3 for an early metal's d and 0.7 for a metal's p."}, "notes": ["Our DFT code projects the states on free atoms' orbitals, made orthogonal by Löwdin's method, and our own script averages over energy, so counts and shares are approximate.", "A shell's centre is the mean energy of the middle 80% of its filled states, over all its element's atoms, and its marks are the means around their 10% and 90% points. Its count includes its share of the bonds, so a formally empty shell has one too.", "What a shell has below the lowest energy that is counted, as in the 2s bands of N, O and F, is left out, so its count can be short.", "Energies are from the valence-band top, and states are counted down to −12 eV. A shell may have gaps between its marks, so its centre is a mean and needn't be a level. Weight in a distant band can pull a mark far out, and the centre too.", "In reality the 5f states of Am are much changed by spin–orbit coupling and by correlation, which are left out, so their figures are only a rough guide.", "The shares of the highest filled and the lowest empty state are means over any states that are degenerate with them. Those within 0.3 eV can differ, since a flatter band nearby can outweigh that state.", "The rest of the states lies in shells that aren't named, such as most elements' outer s, or in no orbital, as between the atoms. Most metals' empty p shells aren't projected on, so their neighbours' counts and shares take in part of that weight.", "The d shell of Am is wide enough to take in part of the neighbours' states, so its weight in the filled states can be too high.", "The remaining notes are on the crystal's structure and ground state.", "Nearly all the compounds of Am and Fr from which the hull is built are copies of like elements' compounds, so a missing competing phase is likelier than usual.", "A partly filled 5f shell has several states in r²SCAN, and a calculation can end in one that is up to 0.1 eV per atom above the lowest, with another gap and another ranking of the magnetic orders. In our tests against measurement, r²SCAN bound trivalent americium too weakly, by about 0.8 eV for each Am atom, and tetravalent by 0.4. So it can make americium divalent where it really isn't.", "The ground state's moments on americium are the spins alone, without the orbital moments that spin–orbit coupling brings. In trivalent americium, the usual kind, the orbital moment cancels the spin, so americium may really have no moment.", "r²SCAN puts the filled 5f levels of americium too high and the empty ones too low, so the real gap may be much wider than r²SCAN's, as it was by 1.5 to 2 eV in our tests of three dioxides.", "With spin–orbit coupling a gap in r²SCAN is usually too narrow, so it needn't be nearer the real one than the gap without.", "r²SCAN can choose the wrong magnetic order, or give one to a crystal that really has none."], "caution": "The crystal's structure or ground state is in some doubt; see the notes after the results.", "structure": {"cell": {"a": 8.12, "c": 8.39}, "sites": [["Fr", "3a", 0, 0, 0], ["Am", "3b", 0, 0, 0.5], ["F", "18f", 0.0472, 0.2223, 0.6458]], "relaxed_in": "r²SCAN", "starting_structure": "a guess, made by putting other elements into another crystal's structure, with its cell estimated from like compounds, by learned potentials and a fit to DFT's volumes"}, "values": {"filled_shells": {"Am 6d": {"electrons_per_atom": 1.2, "centre_eV": -3.25, "lower_mark_eV": -4.1, "upper_mark_eV": -2.6}, "Am 5f": {"electrons_per_atom": 5.6, "centre_eV": -1.12, "lower_mark_eV": -2.9, "upper_mark_eV": 0.0}, "F 2p": {"electrons_per_atom": 5.4, "centre_eV": -2.38, "lower_mark_eV": -3.7, "upper_mark_eV": -1.4}}, "shares_within_0.3_eV_of_the_valence_band_top_percent": {"Am 5f": 75, "F 2p": 23, "the rest": 2}, "shares_within_0.3_eV_of_the_conduction_band_bottom_percent": {"Am 5f": 65, "F 2p": 31, "the rest": 4}, "shares_of_the_highest_filled_state_percent": {"Am 5f": 70, "F 2p": 29, "the rest": 2}, "shares_of_the_lowest_empty_state_percent": {"Am 5f": 65, "F 2p": 30, "the rest": 5}, "other_spins_edge_below_the_valence_band_top_eV": 1.17, "other_spins_edge_above_the_conduction_band_bottom_eV": 1.59, "top_and_bottom_have_opposite_spins": false}, "ground_state": {"method": "r²SCAN", "program": "our DFT code", "energy_above_hull_meV_per_atom": 0, "magnetic_order": "ferromagnetic", "kind_of_order_is_decided_in_this_method": false}, "notes_on_the_results": {"notes": ["The remaining notes are on the crystal's structure and ground state.", "The magnetic order is undecided, since the lowest states are too close to rank with confidence."]}, "run_times": {"this_property": ["Our DFT code, r²SCAN single point with density of states (8 atoms, 5×5×5 k-mesh, 11×11×11 k-mesh for the density of states, spin-polarised): 38 s on 16 vCPUs (Intel Xeon)."]}}